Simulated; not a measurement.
{"formula": "CeBeSc2N4", "space_group": "Cmcm", "property": "electric field gradients and quadrupole couplings", "method": {"name": "r²SCAN", "program": "dft", "known_error": "In our tests on 74 crystals, 83 quadrupole couplings of various elements lay typically 10% from the measured ones, and within 25% four times in five, though small ones can be far off."}, "notes": ["The gradients are for atoms at rest. Vzz is the tensor's principal value of largest size. A coupling is the size of eQVzz/h, for the isotope's tabulated quadrupole moment Q (Stone, IAEA, INDC(NDS)-0833, 2021). A site's number counts its element's sites in the structure's order.", "Spin–orbit coupling is left out, which can move the gradients at and beside Ce. In our tests it moved some heavy elements' by next to nothing, and Bi's in Bi₂Se₃ by over half."], "caution": "The crystal's structure or ground state is in some doubt; see the notes after the results.", "values": {"sites": {"Ce": {"Vzz_1e21_V_per_m2": null}, "Be": {"Vzz_1e21_V_per_m2": -0.39, "asymmetry": 0.65, "isotope": "9Be", "quadrupole_coupling_size_MHz": 0.494, "highest_NQR_line_MHz": 0.264}, "Sc": {"Vzz_1e21_V_per_m2": 0.44, "asymmetry": 0.15, "Vzz_axis": "at 88° to its shortest bond (to N)", "isotope": "45Sc", "quadrupole_coupling_size_MHz": 2.34, "highest_NQR_line_MHz": 0.5}, "N1": {"Vzz_1e21_V_per_m2": 3.47, "asymmetry": 0.05, "isotope": "14N", "quadrupole_coupling_size_MHz": 1.72, "highest_NQR_line_MHz": 1.31}, "N2": {"Vzz_1e21_V_per_m2": -2.02, "asymmetry": 0.43, "isotope": "14N", "quadrupole_coupling_size_MHz": 0.999, "highest_NQR_line_MHz": 0.858}, "N3": {"Vzz_1e21_V_per_m2": -1.09, "asymmetry": 0.74, "isotope": "14N", "quadrupole_coupling_size_MHz": 0.537, "highest_NQR_line_MHz": 0.503}}}, "structure": {"cell": {"a": 3.196, "b": 10.526, "c": 10.724}, "sites": [["Ce", "4c", 0, 0.1029, 0.25], ["Be", "4c", 0, 0.8294, 0.25], ["Sc", "8f", 0, 0.3678, 0.0505], ["N", "4a", 0, 0, 0], ["N", "4c", 0, 0.4307, 0.25], ["N", "8f", 0, 0.2674, 0.6249]], "relaxed_in": "r²SCAN", "starting_structure": "a calculated one from the Alexandria database"}, "ground_state": {"method": "r²SCAN", "program": "dft", "energy_above_hull_meV_per_atom": 31, "magnetic_order": "none"}, "notes_on_the_results": {"notes": ["In 10²¹ V/m², Vzz comes out as +8.79 (asymmetry 0.15) at Ce. That isn't given as a value, since the f shell may be partly filled, and this calculation can't be relied on for which of its orbitals are filled.", "The remaining notes are on the crystal's structure and ground state.", "In r²SCAN, a gap as narrow as this crystal's is often half the real one, or less."]}, "run_times": {"this_property": ["r²SCAN single point with electric field gradients (16 atoms, 240 k-points): 68 s on 4 vCPUs (Intel Xeon)."]}}